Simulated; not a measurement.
{"formula": "Sr2CaUO6", "space_group": "P2_1/c", "property": "relaxed structure and formation energy", "method": {"name": "r²SCAN", "program": "dft", "known_error": "On compounds of Pa to Cm in our tests, with or without rVV10, it missed over 50 measured formation enthalpies by 0.07 to 0.08 eV per atom and 147 volumes by 2.2% on average."}, "notes": ["A learned potential took the relaxation's first steps, and DFT finished it. No distortion of lower symmetry was looked for, except any that an order of spins or orbitals brings, so the crystal may be unstable against one.", "The values with spin–orbit coupling rest on a further run, with no atom moved. All the others leave it out. With Pa to Cm we haven't tested the coupling's effect on the formation energy against measurement, and it can differ much between functionals and between programs.", "The hull is built from a list of measured and predicted phases of these elements, in the same method. Most of those were relaxed by a learned potential and then loosely by DFT, which in a few left the potential's cell as it was.", "In our tests the cohesive energies of Th to Cm missed by up to 1 eV per atom.", "A label such as O1 counts that element's sites, in the structure's order.", "The formation energy is relative to fcc Sr (ferromagnetic in r²SCAN, unlike the real metal; the moments lower that metal by about 8 meV per Sr atom), fcc Ca, α-U and O₂ molecules.", "Our list of phases has no other structure of this formula, so none was compared.", "Uranium has no stable isotope, so this crystal is radioactive.", "Where empty 5f levels set the gap, that in r²SCAN can be far narrower than a hybrid functional's, and we haven't tested it against measurement.", "With spin–orbit coupling a gap in r²SCAN is usually too narrow, so it needn't be nearer the real one than the gap without."], "structure": {"cell": {"a": 5.929, "b": 6.087, "c": 10.301, "beta": 124.89}, "sites": [["Sr", "4e", 0.2343, 0.0482, 0.7475], ["Ca", "2a", 0, 0, 0], ["U", "2d", 0.5, 0, 0.5], ["O", "4e", 0.1678, 0.1888, 0.4509], ["O", "4e", 0.2523, 0.72, 0.4393], ["O", "4e", 0.3688, 0.0425, 0.2655]], "relaxed_in": "r²SCAN", "before_relaxation": {"source": "a calculated one from the Materials Project", "space_group": "P2_1/c", "cell": {"a": 5.974, "b": 6.137, "c": 10.399, "beta": 124.84}, "sites": [["Sr", "4e", 0.2339, 0.0474, 0.7471], ["Ca", "2a", 0, 0, 0], ["U", "2d", 0.5, 0, 0.5], ["O", "4e", 0.1683, 0.1885, 0.451], ["O", "4e", 0.2518, 0.7209, 0.4382], ["O", "4e", 0.3704, 0.0439, 0.2665]]}}, "values": {"formation_energy_eV_per_atom": -3.394, "energy_above_hull_meV_per_atom": 0, "cohesive_energy_eV_per_atom": 6.21, "band_gap_eV": 2.47, "gap_is_direct": false, "least_direct_gap_eV": 2.49, "density_g_per_cm3": 5.98, "volume_Å3_per_atom": 15.25, "magnetic_order": "none", "formation_energy_with_spin_orbit_eV_per_atom": -3.422, "band_gap_with_spin_orbit_eV": 2.17, "least_direct_gap_with_spin_orbit_eV": 2.18, "dimensions_of_bonding": 3, "is_polar": false, "nearest_neighbours_Å": {"U–O": 2.08, "Ca–O": 2.33, "Sr–O": 2.49}, "neighbours": {"Sr": "8 O at 2.49 to 3.09 Å [1 more O at 3.54 Å]", "Ca": "6 O (2 at 2.33 and 4 at 2.34 Å) [CaO₆ octahedron, angles 86 to 94°]", "U": "6 O (2 at 2.08, 2 at 2.09 and 2 at 2.10 Å) [UO₆ octahedron]", "O1": "1 U at 2.08 Å, 1 Ca at 2.33 Å and 3 Sr (1 at 2.52, 1 at 2.84 and 1 at 2.97 Å)", "O2": "1 U at 2.10 Å, 1 Ca at 2.34 Å and 3 Sr (1 at 2.52, 1 at 2.77 and 1 at 3.09 Å)", "O3": "1 U at 2.09 Å, 1 Ca at 2.34 Å and 2 Sr at 2.49 and 2.59 Å"}, "shortest_distances_of_other_pairs_Å": {"Sr–Ca": 3.46, "Sr–U": 3.48}, "lowest_mixture_of_other_formulas": [{"formula": "Sr3UO6", "space_group": "R-3", "share_of_atoms": 0.667, "formation_energy_eV_per_atom": -3.353, "structure_is_by_analogy": true}, {"formula": "Ca3UO6", "space_group": "R-3", "share_of_atoms": 0.333, "formation_energy_eV_per_atom": -3.422, "structure_is_from": "the Materials Project"}], "energy_above_that_mixture_meV_per_atom": -18}, "notes_on_the_results": {"notes": ["Through its 8 O, Sr shares faces with 1 Ca and 1 U, edges with 4 Sr, 2 Ca and 2 U, and corners with 6 Sr, 1 Ca and 1 U. Through its 6 O, Ca shares faces with 2 Sr, edges with 4 Sr, and corners with 2 Sr and 6 U. Through its 6 O, U shares faces with 2 Sr, edges with 4 Sr, and corners with 2 Sr and 6 Ca.", "The Sr₃UO₆ in the mixture lies 6 meV per atom below a measured form, which is in space group P2_1/c (COD 2001752).", "The relaxed crystal is itself among the listed phases, one from the Materials Project, and the Materials Project or the COD lists a sample in its space group.", "No moments survive from a start with parallel spins.", "The band gap is indirect, from Γ to the zone-boundary point k = (0.5, 0, 0). The least direct gap lies at Γ. Here k is in the reciprocal axes of the conventional cell."]}, "run_times": {"relaxation_and_ground_state": ["r²SCAN single point, 2 runs (20 atoms): 9 s (24 k-points) and 47 s (36 k-points, spin-polarised) on 4 vCPUs (AMD EPYC).", "r²SCAN single point (20 atoms, 126 k-points): 14 s on 16 vCPUs (AMD EPYC).", "r²SCAN relaxation (20 atoms, 36 k-points, 7 steps): 36 s on 16 vCPUs (AMD EPYC).", "r²SCAN single point with band energies, 2 runs (20 atoms, 36 k-points): 10 s (bands at 41 k-points) and 17 s (bands at 97 k-points) on 16 vCPUs (AMD EPYC).", "r²SCAN+SOC single point with band energies, 2 runs (20 atoms, 24 k-points): 53 s (bands at 13 k-points) and 6.0 min (with a search for the band edges over many further k-points) on 16 vCPUs (AMD EPYC).", "Together these used 2.2 vCPU-hours."]}}